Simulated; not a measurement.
{"reaction": "[VF₂(H₂O)₄]⁺ + F⁻ ⇌ [VF₃(H₂O)₃] + H₂O", "what": "Binding of F⁻, to give V(III) with 3 × fluoride, at a net charge of 0", "ligand": {"name": "fluoride", "as_a_neutral_molecule": "HF", "SMILES_without_its_movable_protons,_and_with_its_donors_numbered": "[F-:1]"}, "about": "An equilibrium in water at 25 °C and infinite dilution, of the sort that decides what wet etches, cleans and polishes dissolve and keep in solution. A complex here has one central atom, and is given in its lowest form found, with whatever number of bound waters that has. Ions and ligands are crossed to fill series, so many of these species would really precipitate, polymerise or react further, or form too slowly to be seen, and none of that is considered.", "series": ["Binding of F⁻, to give M(III) with 3 × fluoride, at a net charge of 0", "Binding of L, with a charge of −1, to give V(III) with 3 × L, at a net charge of 0", "Binding of F⁻, to give V(III) with n × fluoride, at a net charge of +3 − n"], "method": {"solvent": "There are two models of the water, both inside a continuum. The fuller one gives each solute 12 explicit outer waters, beyond any that are bound to its centre. The other has no outer waters. The continuum has no hydrogen bonds, and hydrates small or highly charged ions too weakly, so without outer waters a reaction that neutralises charge is often too favourable by many powers of ten.", "structures": "The learned potential OrbMol-v2, with a cheap continuum and corrections from DFT, searched the number of bound waters, the donors, the protons' places, the shape and the conformation. The lowest forms were then relaxed in B3LYP-D4 by PySCF, in C-PCM water with SMD's radii, with def2-SVP on H to F, def2-TZVP on heavier atoms (less the main groups' f functions), and diffuse functions on N, chalcogens and halogens. They were ranked by their free energy in ωB97M-V, the main method, less 8 kJ/mol for each bound water, which is our estimate of its gain from outer waters. The lowest was given outer waters, as were any close second and any likely form with one or two more bound waters, which may last only among outer ones. The lowest of those was then taken, by that method and the potential's vibrations, or by DFT's own where those were in doubt. It's used in every method. The model with no outer waters uses the form from which that cluster was begun, which needn't be its own lowest. Except under its clusters, a species is described below as it is with no outer waters.", "outer_waters": "The learned potential searched about 250 arrangements of the outer waters on that form, and B3LYP-D4 relaxed the whole of the likeliest cluster in which the solute keeps its protons and ligands. Its vibrations are from one-sided differences of DFT's forces, less the potential's estimate of their anharmonic error. A solute X has the chemical potential of X(H₂O)₁₂, less that of (H₂O)₁₂ at a twelfth of the liquid's concentration. One minimum so stands for the liquid's many arrangements. Bound waters may come off as it relaxes, which leaves more than 12 outer ones, and those further ones are subtracted at water's own chemical potential. The solute's conformation isn't searched again among the waters, so it may keep an inner hydrogen bond that they would really open. A free ligand, or an ion with only water's ligands, usually has the mean of two or three independent searches. Any CCSD(T) value with outer waters is ωB97M-V's, plus what CCSD(T) changes in the reaction without them, in which each proton is for this counted as H₃O⁺ less H₂O. There is none if a species has another form among the waters.", "free_energies": "All methods share the terms for nuclear motion: a rigid rotor with B3LYP-D4's unscaled harmonic vibrations, from differences of its forces, with Grimme's free-rotor entropy for modes under about 100 cm⁻¹. Small imaginary wavenumbers, which waters' nearly free turns often give, count as real. The terms include the spin's multiplicity and the symmetry number, which for a complex and its clusters is that of its donors on the nearest ideal polyhedron, halved if it's chiral and its ligand isn't. A linear complex has the whole molecule's, if that is larger. Other forms, conformers and orbital degeneracy aren't counted. Solutes are at 1 mol/L, and water is the pure liquid.", "energies": "Final energies are single points by PySCF, in the def2-TZVPD basis with density fitting, in SMD's continuum of water at 25 °C, with SMD18's radii for Br and I and at least 2 Å for each metal. Elements past Kr have def2's scalar-relativistic core potentials, and there is no other relativity, no spin–orbit coupling and no counterpoise correction. The second continuum is C-PCM, with 1.2 times the van der Waals radii (1.32 Å for H, and at least 2.4 Å for metals) and no surface tensions. The values in a vacuum are on the same structures. There most ions with two or more negative charges don't bind their last electrons, which only the basis holds in. Open shells are unrestricted. Several fillings of the centre's open shell were tried where its levels lie close.", "water": "With outer waters, a water molecule's chemical potential is the step from (H₂O)₁₂ to (H₂O)₁₃, by the means of about 16 searches of each. Without them, it's that of one molecule in the continuum, at 55.34 mol/L.", "properties": "Charges, spins and Wiberg's bond orders are of ωB97M-V's orbitals in SMD, in intrinsic atomic orbitals that are built on the free atoms' Hartree–Fock orbitals. The frontier levels are that calculation's too, where the lowest empty one is often a diffuse state, and the dipole is about the centre of mass.", "tests": "Of 464 species that were searched again with twice the starts, 13 came out over 14 kJ/mol lower with outer waters, which is 2.5 powers of ten in a constant, and 13 as much higher. The largest fall was 25 kJ/mol. Of 925 searches of outer waters on ions that had several, 1 ended over 25 kJ/mol above their middle one, or the lower of two. Such a stray is left out, but wouldn't be noticed in a complex with a ligand, which nearly always has only one. In 189 reactions with no outer waters, ωB97M-V/def2-QZVPPD was 2.9 kJ/mol from the main method on average (4.2% of their free energies' mean size). In 189 reactions with no outer waters, ωB97M-V by Psi4 was 0.9 kJ/mol from the main method on average (1.3% of their free energies' mean size).", "runs": "The runs below include those on rival forms, whose warnings needn't apply to the forms that are used."}, "results": [{"model": "with 12 outer waters", "equation": "[VF₂(H₂O)₄]⁺ + F⁻ ⇌ [VF₃(H₂O)₃] + H₂O", "known_error": "Against 553 binding constants that were measured, or follow from measured constants, ωB97M-V's values with 12 outer waters were 2.5 powers of ten off on average (50% of their mean size), with a mean error of +1.8. The other methods' average misses were: PBE0-D3(BJ) 3.3, r²SCAN-D4 2.9, CCSD(T) 2.5 (on 131). Between like-charged cases that differ only in the ion or the ligand, the 2741 changes were off by 67% of their measured mean size, and 92% of the 1754 of a power of ten or more had the right sign. Within one oxidation state, the 2708 changes were off by 67% of their measured mean size, and 92% of the 1736 of a power of ten or more had the right sign. The check of ωB97M-V, whose marks were 2 powers of ten, 50% and 85%, was missed. For the 270 with a ligand that we class, like this one, as binding by one donor, the mean error was +0.3, with a standard deviation of 1.9. For the 47 with this case's charges, the mean error was +0.0, with a standard deviation of 2.1. For the 44 with this ligand, the mean error was +0.1, with a standard deviation of 1.5. Too few have this ion to give an error for those.", "scatter": "Independent searches of one solute's outer waters scatter by about 6 kJ/mol, which here is a standard deviation of about 1.5 in the value.", "log₁₀ K of binding": {"ωB97M-V": 0.9, "PBE0-D3(BJ)": 0.1, "r²SCAN-D4": 0.1}, "agreement": "The 3 methods agree in sign, and span 0.8. They share the structures and the model of the water, whose errors aren't in that spread."}, {"model": "with no outer waters", "equation": "[VF₂(H₂O)₄]⁺ + F⁻ ⇌ [VF₃(H₂O)₃] + H₂O", "known_error": "Against 553 binding constants that were measured, or follow from measured constants, ωB97M-V's values with no outer waters were 9.3 powers of ten off on average (185% of their mean size), with a mean error of +9.3. The other methods' average misses were: PBE0-D3(BJ) 10.0, r²SCAN-D4 10.1, LC-ωPBE-D3(BJ) 10.4, CCSD(T) 9.1 (on 188). Between like-charged cases that differ only in the ion or the ligand, the 2741 changes were off by 121% of their measured mean size, and 93% of the 1754 of a power of ten or more had the right sign. Within one oxidation state, the 2708 changes were off by 120% of their measured mean size, and 93% of the 1736 of a power of ten or more had the right sign. The check of ωB97M-V, whose marks were 2 powers of ten, 50% and 85%, was missed. For the 270 with a ligand that we class, like this one, as binding by one donor, the mean error was +6.9, with a standard deviation of 5.1. For the 47 with this case's charges, the mean error was +7.4, with a standard deviation of 4.2. For the 44 with this ligand, the mean error was +14.4, with a standard deviation of 3.7. Too few have this ion to give an error for those.", "log₁₀ K of binding": {"ωB97M-V": 19.0, "PBE0-D3(BJ)": 18.9, "r²SCAN-D4": 20.2, "LC-ωPBE-D3(BJ)": 18.1}, "agreement": "The 4 methods agree in sign, and span 2.1, or 11% of ωB97M-V's value. They share the structures and the model of the water, whose errors aren't in that spread.", "in_another_continuum": {"ωB97M-V in C-PCM": 21.3}}], "free_energy's_parts_kJ_per_mol": {"ωB97M-V energy in a vacuum": -648.9, "ωB97M-V SMD solvation": 545.4, "B3LYP-D4 nuclear motion, with spin and symmetry": -4.7, "total with no outer waters": -108.2, "ωB97M-V change to the model with outer waters": 103.0, "total with 12 outer waters": -5.2}, "species": [{"species": "[VF₂(H₂O)₄]⁺", "spin": "triplet", "spins_tried": ["triplet"], "ωB97M-V_⟨S²⟩": 2.005, "coordination_number": 6, "shape": "octahedral", "opposite_each_other": ["F and H₂O", "F and H₂O", "H₂O and H₂O"], "bonds_to_the_centre": [{"donor": "F", "B3LYP-D4_lengths_Å": [1.83, 1.835], "ωB97M-V_bond_orders": [0.65, 0.64]}, {"donor": "H₂O", "B3LYP-D4_lengths_Å": [2.081, 2.104, 2.104, 2.134], "ωB97M-V_bond_orders": [0.3, 0.29, 0.3, 0.26]}], "ωB97M-V_charges_e": {"V": 1.54, "F, on average": -0.61, "H₂O, on average": 0.17}, "ωB97M-V_spin_on_the_centre": 1.94, "most_positive_proton": {"on": "O", "ωB97M-V_charge_e": 0.446, "B3LYP-D4_bond_length_Å": 0.972}, "ωB97M-V_levels_eV": {"highest filled": -9.709, "lowest empty": 0.011}, "ωB97M-V_dipole_D": 11.58, "ωB97M-V_SMD_solvation_energy_kJ_per_mol": -381.3, "B3LYP-D4_zero_point_energy_kJ_per_mol": 269.7, "symmetry_number": 2, "searched": {"relaxations by the learned potential": 132, "constitutions ranked by DFT": 7, "forms that DFT began to relax": 6}, "its_clusters_with_outer_waters": [{"hydrogen_bonds_given_to_the_outer_waters": 8, "hydrogen_bonds_taken_from_them": 3, "ωB97M-V_charge_on_them_e": 0.51, "B3LYP-D4_bonds_to_the_centre_Å": {"F": [1.887, 1.889], "H₂O": [2.047, 2.054, 2.068, 2.079]}, "ωB97M-V_chemical_potential_less_that_with_no_outer_waters_kJ_per_mol": -45.8}]}, {"species": "F⁻", "spin": "singlet", "ωB97M-V_most_negative_donor's_charge_e": -1.0, "ωB97M-V_levels_eV": {"highest filled": -10.196, "lowest empty": 3.901}, "ωB97M-V_dipole_D": 0.0, "ωB97M-V_SMD_solvation_energy_kJ_per_mol": -358.7, "B3LYP-D4_zero_point_energy_kJ_per_mol": 0.0, "symmetry_number": 1, "its_clusters_with_outer_waters": [{"hydrogen_bonds_given_to_the_outer_waters": 0, "hydrogen_bonds_taken_from_them": 5, "ωB97M-V_charge_on_them_e": -0.36, "ωB97M-V_chemical_potential_less_that_with_no_outer_waters_kJ_per_mol": -73.5}, {"hydrogen_bonds_given_to_the_outer_waters": 0, "hydrogen_bonds_taken_from_them": 4, "ωB97M-V_charge_on_them_e": -0.35, "ωB97M-V_chemical_potential_less_that_with_no_outer_waters_kJ_per_mol": -68.4}, {"hydrogen_bonds_given_to_the_outer_waters": 0, "hydrogen_bonds_taken_from_them": 4, "ωB97M-V_charge_on_them_e": -0.33, "ωB97M-V_chemical_potential_less_that_with_no_outer_waters_kJ_per_mol": -70.5}]}, {"species": "[VF₃(H₂O)₃]", "spin": "triplet", "spins_tried": ["triplet"], "ωB97M-V_⟨S²⟩": 2.005, "coordination_number": 6, "shape": "octahedral", "opposite_each_other": ["F and F", "F and H₂O", "H₂O and H₂O"], "bonds_to_the_centre": [{"donor": "F", "B3LYP-D4_lengths_Å": [1.851, 1.875, 1.875], "ωB97M-V_bond_orders": [0.6, 0.54, 0.54]}, {"donor": "H₂O", "B3LYP-D4_lengths_Å": [2.126, 2.127, 2.185], "ωB97M-V_bond_orders": [0.28, 0.28, 0.23]}], "ωB97M-V_charges_e": {"V": 1.53, "F, on average": -0.66, "H₂O, on average": 0.15}, "ωB97M-V_spin_on_the_centre": 1.93, "most_positive_proton": {"on": "O", "ωB97M-V_charge_e": 0.436, "B3LYP-D4_bond_length_Å": 0.972}, "ωB97M-V_levels_eV": {"highest filled": -9.085, "lowest empty": 0.576}, "ωB97M-V_dipole_D": 10.95, "ωB97M-V_SMD_solvation_energy_kJ_per_mol": -163.8, "B3LYP-D4_zero_point_energy_kJ_per_mol": 207.8, "symmetry_number": 2, "searched": {"relaxations by the learned potential": 176, "constitutions ranked by DFT": 7, "forms that DFT began to relax": 8}, "B3LYP-D4_harmonic_wavenumbers_cm⁻¹": "56i 24i 81 110 116 139 152 169 175 203 213 221 295 327 370 405 430 438 507 523 556 577 592 636 1561 1578 1584 3742 3747 3752 3814 3818 3827", "B3LYP-D4_atoms_Å": "V 0.000 0.000 0.000; F 0.295 0.823 1.659; F -1.549 0.893 -0.479; F 0.177 -1.083 -1.520; O -1.154 -1.516 0.944; O 1.170 1.508 -0.940; O 1.841 -1.037 0.556; H -1.083 -2.405 0.559; H -1.013 -1.632 1.899; H 1.694 1.217 -1.705; H 1.792 1.978 -0.361; H 1.984 -1.128 1.512; H 1.937 -1.931 0.188", "its_clusters_with_outer_waters": [{"hydrogen_bonds_given_to_the_outer_waters": 6, "hydrogen_bonds_taken_from_them": 6, "ωB97M-V_charge_on_them_e": 0.16, "B3LYP-D4_bonds_to_the_centre_Å": {"F": [1.892, 1.925, 1.931], "H₂O": [2.058, 2.066, 2.115]}, "ωB97M-V_chemical_potential_less_that_with_no_outer_waters_kJ_per_mol": -22.6}], "the_first_cluster's_B3LYP-D4_atoms_Å": "V 0.000 0.000 0.000; F 0.790 0.517 1.685; F -1.370 1.299 0.126; F -0.671 -0.664 -1.678; O -1.093 -1.407 1.029; O 1.156 1.345 -1.060; O 1.548 -1.426 -0.201; H -1.313 -2.256 0.546; H -1.937 -1.122 1.476; H 1.874 0.945 -1.604; H 1.508 2.178 -0.630; H 2.102 -1.525 0.618; H 1.306 -2.334 -0.527; O 0.730 -1.929 -3.533; H 0.181 -1.413 -2.894; H 1.594 -1.473 -3.495; O 2.834 -1.173 2.145; H 2.635 -1.835 2.826; H 2.143 -0.483 2.248; O -3.423 -2.295 -4.644; H -2.533 -2.176 -5.062; H -3.992 -1.641 -5.076; O -3.452 -0.659 2.081; H -4.012 -1.428 2.269; H -3.784 -0.296 1.220; O -1.733 -3.618 -0.329; H -0.877 -3.774 -0.788; H -2.295 -3.150 -0.988; O 0.884 3.045 2.533; H 0.824 2.084 2.325; H 1.474 3.104 3.300; O -0.904 -2.055 -5.733; H -0.799 -1.240 -6.247; H -0.256 -1.974 -4.990; O 1.969 3.601 0.091; H 2.933 3.672 0.159; H 1.649 3.495 1.024; O -3.893 0.419 -0.392; H -3.754 -0.344 -0.997; H -2.997 0.811 -0.294; O 2.858 -0.339 -2.417; H 3.824 -0.262 -2.447; H 2.655 -0.869 -1.616; O 0.821 -3.709 -1.442; H 0.851 -3.253 -2.318; H 1.414 -4.473 -1.509; O -3.072 -1.794 -1.956; H -2.194 -1.351 -1.931; H -3.246 -1.960 -2.914"}], "run_times": ["a search by a learned potential (OrbMol-v2, with a cheap continuum), with single points and forces by B3LYP-D4 in C-PCM water in PySCF, 2 runs (13 to 18 atoms): 162 to 219 s each on 8 vCPUs (AMD EPYC, Intel Xeon).", "relaxation of the likeliest forms by B3LYP-D4 in C-PCM water, in PySCF, 2 runs (13 to 18 atoms): 581 to 718 s each on 8 vCPUs (AMD EPYC, Intel Xeon).", "a search by a learned potential (OrbMol-v2, with a cheap continuum), with single points by B3LYP-D4 in C-PCM water in PySCF (3 atoms): 18 s on 8 vCPUs (AMD EPYC).", "relaxation of the likeliest forms by B3LYP-D4 in C-PCM water, in PySCF (3 atoms): 17 s on 4 vCPUs (AMD EPYC).", "vibrations by B3LYP-D4 in C-PCM water, in PySCF (3 atoms): 5 s on 4 vCPUs (AMD EPYC).", "def2-TZVPD single points in PySCF, in four functionals in SMD water, and in ωB97M-V also in C-PCM and a vacuum, 9 runs (1 to 15 atoms): 8 to 537 s each on 4 vCPUs (AMD EPYC, Intel Xeon).", "vibrations by B3LYP-D4 in C-PCM water, in PySCF, 2 runs (13 to 15 atoms): 157 to 208 s each on 16 vCPUs (AMD EPYC).", "a search of outer waters by a learned potential (OrbMol-v2, with a cheap continuum), 5 runs (37 to 51 atoms): 409 to 1,027 s each on 32 vCPUs (AMD EPYC).", "relaxation with outer waters by B3LYP-D4 in C-PCM water, in PySCF, 5 runs (37 to 51 atoms): 219 to 2,368 s each on 16 vCPUs (AMD EPYC).", "vibrations with outer waters by B3LYP-D4 in C-PCM water, in PySCF, 9 runs (37 to 51 atoms): 590 to 1,628 s each on 32 vCPUs (AMD EPYC).", "def2-TZVPD single points in PySCF, in three functionals in SMD water, 2 runs (49 to 51 atoms): 1,525 to 1,689 s each on 16 vCPUs (AMD EPYC).", "single point by B3LYP-D4 in C-PCM water, in PySCF (1 atoms): 10 s on 4 vCPUs (AMD EPYC).", "def2-TZVPD single points in PySCF, in three functionals in SMD water, 3 runs (37 atoms): 510 to 528 s each on 8 vCPUs (AMD EPYC)."]}